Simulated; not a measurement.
{"formula": "BiInAl2Se6", "space_group": "C2/c", "property": "spin–orbit splittings at the band edges", "method": {"name": "r²SCAN with spin–orbit coupling", "program": "dft", "known_error": "In our tests on 11 semiconductors with no atom heavier than tellurium, r²SCAN's split-off energies were typically 5% under the measured ones (in Carrier and Wei, arXiv:cond-mat/0403409), while its gaps are usually too narrow, and its spin splittings have had only one test against measurement (Sakano et al., arXiv:1205.3005)."}, "notes": ["The bands, and so the gap, were made self-consistent with spin–orbit coupling, with no atom moved.", "The crystal has an inversion, which with time reversal keeps every level twofold, so no band's spins are split.", "Coordinates of k are in the reciprocal axes of the conventional cell."], "caution": "The crystal's structure or ground state is in some doubt; see the notes after the results.", "structure": {"cell": {"a": 12.865, "b": 12.206, "c": 6.841, "beta": 101.76}, "sites": [["Bi", "4e", 0, 0.1012, 0.25], ["In", "4e", 0, 0.7186, 0.25], ["Al", "8f", 0.1868, 0.4138, 0.2966], ["Se", "8f", 0.1224, 0.0978, 0.655], ["Se", "8f", 0.1321, 0.2537, 0.1039], ["Se", "8f", 0.1387, 0.4205, 0.6169]], "relaxed_in": "r²SCAN+rVV10", "starting_structure": "a calculated one from the Alexandria database"}, "values": {"r²SCAN_gap_without_the_coupling_eV": 1.3, "r²SCAN_gap_with_the_coupling_eV": 1.2, "valence_top_at": "zone-boundary point k = (1, 0, 0)", "conduction_bottom_at": "near k = (0.5, 0, −0.37)", "valence_spin_splitting_meV": 0, "valence_spin_splitting_coefficient_α_eV_Å": 0, "conduction_spin_splitting_meV": 0, "conduction_spin_splitting_coefficient_α_eV_Å": 0}, "ground_state": {"method": "r²SCAN+rVV10", "program": "dft", "energy_above_hull_meV_per_atom": 56, "magnetic_order": "none"}, "notes_on_the_results": {"notes": ["Without the coupling, neither edge is a threefold level that lies clear of the other bands, so no split-off energy is given.", "The remaining notes are on the crystal's structure and ground state.", "Spin–orbit coupling narrows the gap in r²SCAN+rVV10 little, if at all. In our tests on such compounds of Pb, Bi or Po, that gap was typically 20 to 30% narrower than HSE06's, which may itself be too wide."]}, "run_times": {"this_property": ["r²SCAN single point (20 atoms, 24 k-points): 18 s on 4 vCPUs (AMD EPYC).", "r²SCAN single point (20 atoms, 75 k-points): 12 s on 16 vCPUs (AMD EPYC).", "r²SCAN single point with band energies, 3 runs (20 atoms, 24 k-points): from 11 s (bands at 15 k-points) to 18 s (bands at 69 k-points) on 16 vCPUs (AMD EPYC), summing to 46 s.", "r²SCAN+SOC single point with band energies (20 atoms, 24 k-points, with a search for the band edges over many further k-points): 25 s on 16 vCPUs (AMD EPYC).", "Together these used 23 vCPU-minutes."]}}